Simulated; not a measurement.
{"formula": "Ca2Au7Al3", "space_group": "P2/m", "property": "relaxed structure and formation energy", "method": {"name": "r²SCAN", "program": "our DFT code", "known_error": "On alloys and other crystals with few anions or none in our tests, it missed measured formation enthalpies by 0.05 eV per atom and volumes by 1.5% on average. Its competing phases and elements may have used any of our builds. Put on one zero, their energies agreed within 0.13 meV per atom in nine of ten, but about one magnetic run in fifty ended in another state."}, "notes": ["A learned potential took the relaxation's first steps, and DFT finished it. No distortion of lower symmetry was looked for, except any that an order of spins or orbitals brings, so the crystal may be unstable against one.", "The values with spin–orbit coupling rest on a further run, with no atom moved. All the others leave it out. In our tests on six compounds, our DFT code and VASP differed by 0.01 eV per atom on average in the coupling's effect on the formation energy.", "The hull is built from a list of measured and predicted phases of these elements, in the same method. Most of those were relaxed by a learned potential and then loosely by DFT, which in a few left the potential's cell as it was.", "In our tests the cohesive energies of 22 transition metals missed by 0.4 eV per atom on average, and a compound carries its elements' errors in proportion.", "The states at the Fermi level are averaged over about 0.1 eV.", "A label such as Au1 counts that element's sites, in the structure's order.", "The formation energy is relative to fcc Ca, fcc Au and fcc Al.", "Our list of phases has no other structure of this formula, so none was compared."], "structure": {"cell": {"a": 5.732, "b": 4.444, "c": 9.223, "beta": 90.12}, "sites": [["Ca", "2m", 0.2334, 0, 0.7557], ["Au", "1b", 0, 0.5, 0], ["Au", "1e", 0.5, 0.5, 0], ["Au", "1f", 0, 0.5, 0.5], ["Au", "2m", 0.2559, 0, 0.1012], ["Au", "2m", 0.2902, 0, 0.4108], ["Al", "1h", 0.5, 0.5, 0.5], ["Al", "2n", 0.2355, 0.5, 0.2485]], "relaxed_in": "r²SCAN", "before_relaxation": {"source": "a calculated one, made by putting other elements into a structure from the Materials Project or the Crystallography Open Database and relaxing it with the learned potential PET-OMat", "space_group": "P2/m", "cell": {"a": 5.738, "b": 4.514, "c": 9.302, "beta": 91.07}, "sites": [["Ca", "2m", 0.2312, 0, 0.7544], ["Au", "1b", 0, 0.5, 0], ["Au", "1e", 0.5, 0.5, 0], ["Au", "1f", 0, 0.5, 0.5], ["Au", "2m", 0.2567, 0, 0.1016], ["Au", "2m", 0.2884, 0, 0.4116], ["Al", "1h", 0.5, 0.5, 0.5], ["Al", "2n", 0.2451, 0.5, 0.2487]]}}, "values": {"formation_energy_eV_per_atom": -0.588, "energy_above_hull_meV_per_atom": 62, "cohesive_energy_eV_per_atom": 3.83, "band_gap_eV": 0.0, "states_at_fermi_level_per_eV_per_atom": 0.37, "unenhanced_sommerfeld_coefficient_mJ_per_K2_per_mol_of_atoms": 0.88, "density_g_per_cm3": 10.88, "volume_Å3_per_atom": 19.58, "magnetic_order": "none", "formation_energy_with_spin_orbit_eV_per_atom": -0.609, "band_gap_with_spin_orbit_eV": 0.0, "states_at_fermi_level_with_spin_orbit_per_eV_per_atom": 0.38, "dimensions_of_bonding": 3, "is_polar": false, "nearest_neighbours_Å": {"Au–Al": 2.61, "Ca–Au": 3.1}, "neighbours": {"Ca": "12 Au at 3.10 to 3.51 Å and 6 Al (2 at 3.49, 2 at 3.58 and 2 at 3.77 Å)", "Au1 and Au2": "2 Al at 2.66 to 2.75 Å, 6 Au at 2.79 to 2.87 Å and 4 Ca at 3.44 to 3.51 Å [distorted icosahedron]", "Au3": "4 Al (2 at 2.69 and 2 at 2.87 Å), 4 Au at 2.90 Å and 4 Ca at 3.50 Å", "Au4": "2 Al at 2.61 Å, 6 Au (5 at 2.79 to 2.86 and 1 at 3.37 Å) and 3 Ca (1 at 3.10, 1 at 3.19 and 1 at 3.21 Å)", "Au5": "4 Al (2 at 2.66 and 2 at 2.70 Å), 4 Au (1 at 2.86, 2 at 2.90 and 1 at 2.91 Å) and 3 Ca (1 at 3.14, 1 at 3.20 and 1 at 3.37 Å)", "Al1": "6 Au (4 at 2.66 and 2 at 2.87 Å), 2 Al at 2.77 Å and 4 Ca at 3.58 Å [distorted icosahedron]", "Al2": "7 Au at 2.61 to 2.75 Å, 1 Al at 2.77 Å and 4 Ca (2 at 3.49 and 2 at 3.77 Å) [distorted icosahedron]"}, "lowest_mixture_of_other_formulas": [{"formula": "Ca2Au6Al3", "space_group": "R-3c", "share_of_atoms": 0.611, "formation_energy_eV_per_atom": -0.683, "structure_is_from": "OQMD"}, {"formula": "Ca2Au9Al3", "space_group": "C2/c", "share_of_atoms": 0.389, "formation_energy_eV_per_atom": -0.598, "structure_is_from": "Alexandria"}], "energy_above_that_mixture_meV_per_atom": 62}, "notes_on_the_results": {"notes": ["No lower state came from starting with parallel spins."]}, "run_times": {"relaxation_and_ground_state": ["The learned potential PET-MAD, first guess at the structure, which DFT may not use (12 atoms): 17 s on 4 vCPUs (Intel Xeon).", "Our DFT code, r²SCAN single point, 2 runs (12 atoms): 21 s (140 k-points, light settings) and 25 s (48 k-points, spin-polarised) on 4 vCPUs (AMD EPYC).", "Our DFT code, r²SCAN single point, 3 runs (12 atoms): from 11 s (140 k-points, spin-polarised, light settings) to 15 s (378 k-points) on 16 vCPUs (AMD EPYC), summing to 40 s.", "Our DFT code, r²SCAN relaxation (12 atoms, 160 k-points, 5 steps): 15 s on 16 vCPUs (AMD EPYC).", "Our DFT code, r²SCAN single point with band energies (12 atoms, 180 k-points, bands at 282 k-points): 20 s on 16 vCPUs (AMD EPYC).", "Our DFT code, r²SCAN single point with density of states (12 atoms, 80 k-points, 640-point k-mesh for the density of states): 12 s on 16 vCPUs (AMD EPYC).", "Our DFT code, r²SCAN+SOC single point with density of states (12 atoms, 80 k-points, 640-point k-mesh for the density of states): 30 s on 16 vCPUs (AMD EPYC).", "Together these used 35 vCPU-minutes."]}}